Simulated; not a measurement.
{"title": "First ligand exchange, on β-Si₃N₄(0001) with 6.0 NH₂ and 6.0 NH per nm²: ZrCl₄ binds at N–H and loses Cl as HCl", "sort": "first ligand exchange", "process": "Steps of this sort occur in a precursor's half-cycle of atomic layer deposition. These molecules and this surface are one of many combinations that were calculated for comparison, and need not be a working process.", "equation": "N–H* + ZrCl₄ → N–ZrCl₃* + HCl", "notation": "A star marks what is bound to the surface.", "surface": "β-Si₃N₄(0001) with 6.0 NH₂ and 6.0 NH per nm²", "molecules": ["ZrCl₄, zirconium tetrachloride", "HCl, hydrogen chloride"], "series": [{"series": "on several surfaces: ZrCl₄ binds at X–H and loses Cl as HCl", "what_changes": "the surface", "here": "β-Si₃N₄(0001) with 6.0 NH₂ and 6.0 NH per nm²"}, {"series": "on β-Si₃N₄(0001) with 6.0 NH₂ and 6.0 NH per nm²: MCl₄ binds at N–H and loses Cl as HCl", "what_changes": "the central atom M", "here": "Zr"}, {"series": "on β-Si₃N₄(0001) with 6.0 NH₂ and 6.0 NH per nm²: ZrL₄ binds at N–H and loses L as HL", "what_changes": "the ligand L", "here": "Cl"}, {"series": "on β-Si₃N₄(0001) with 6.0 NH₂ and 6.0 NH per nm²: ZrCl₄ loses one Cl after another, the first as it arrives from the gas", "what_changes": "the number of ligands already lost", "here": 0}], "method": {"slab": "The slab was cut from the bulk crystal, with five atomic planes. Its lowest layers are held at the bulk's places, and their cut bonds are capped with H. Its top was annealed with the learned potential PET-MAD-S 1.6, and r²SCAN+rVV10 then chose among several forms. The cell has r²SCAN+rVV10's own lattice constants. The crystal's own narrow channels run straight through the slab, to its held back. For this record DFT relaxed all but the 60 held atoms of the slab's 159 (Si₄₅N₆₉H₄₅), in a periodic cell of 13.16 by 13.16 Å at 120° (1.50 nm²) that is 25 Å high.", "dft": "Plane-wave PAW DFT in our DFT code, with a cutoff of 510 eV (around which the plane waves fade out), the Γ point alone, Gaussian smearing of 0.01 eV and a dipole correction. Each gas is one molecule in a box, at the same cutoff. Structures were converged on r²SCAN+rVV10's own forces, to 0.03 eV/Å unless a doubt says otherwise, by our optimiser, in which a learned potential only chooses the next point. Each energy is then a single point with a search for lower electronic states, magnetic ones included. The values in HSE06-D3(BJ), rev-vdW-DF2, RPBE and ωB97M-V are such single points on r²SCAN+rVV10's structures, and not those methods' own minima or saddles. RPBE has no dispersion term, so can put a state that dispersion binds, as it does a large adsorbed molecule, far too high.", "search": "Paths were searched with the potential PET-MAD (PET-MAD-S 1.6, learned from r²SCAN without spin), with D3(BJ) added. From 26 choices of reacting atoms it relaxed 239 poses with the bonds half made, tried to climb from 36 of them to saddles, and drove the bonds from 20 other starts, and found 26 paths, repeats included. The choices were of these sorts: at an NH₂ bonded to one Si, with that group's own hydrogen; at an NH₂ bonded to one Si, with the proton brought to an NH bonded to two Si; at an NH₂ bonded to one Si, with the proton brought to an NH₂ bonded to one Si; at an NH bonded to two Si, with that group's own hydrogen; at an NH bonded to two Si, with the proton brought to an NH₂ bonded to one Si; at an NH bonded to two Si, with the proton brought to an NH bonded to two Si; at an NH bonded to two Si, with that group's own hydrogen, from a start that also touches an NH₂ bonded to one Si; at an NH₂ bonded to one Si, with that group's own hydrogen, from a start that also touches an NH bonded to two Si; and 1 more. A second learned potential made 150 further searches for saddles and relaxed 200 poses of the adsorbed gas. The path that is given began as the second potential's proposal. 7 of the lowest paths were then tried in DFT. The record gives one that runs downhill from the gas if there is one, and otherwise the lowest, preferring those without side reactions. Each saddle has a negative curvature in DFT, and was followed down on both sides. A lower path, or another reaction altogether, may exist. Any barrier between the gas and the path's start wasn't searched for in DFT.", "clusters": "A value “on a cluster” is the slab's in ωB97M-V, plus the named method's less ωB97M-V's on H12Cl4N4Si3Zr, which is cut from each structure around the reacting atoms, with H on its 6 cut bonds. A gas is its own cluster. Those runs are our DFT code's, all-electron and scalar-relativistic, with the functionals in x2c-TZVPPall with added diffuse functions, and with no counterpoise correction. CCSD(T) is on restricted Hartree–Fock orbitals, with a frozen core and frozen natural orbitals, in x2c-TZVPPall, and MP2 adds the step to x2c-QZVPPall with diffuse functions, without extrapolating. Whatever the cluster leaves out, such as most of a molecule's binding by dispersion, stays the hybrid's. As a test of the cut, the change from r²SCAN+rVV10 to ωB97M-V in the barrier differs by 0.07 eV between cluster and slab, or 6% of that value.", "zero_point_terms": "They are harmonic, from the vibrations of 13 atoms at and around the reacting bonds, with all the others held. Each is for r²SCAN+rVV10's own states, and needn't suit a method whose value is between others.", "warnings": "The optimiser's points go through the program's interface for dynamics, which can warn of a trajectory's energy whenever the search jumps to an unrelated structure. A real change of electronic state at a given structure shows against its single point, and is then listed as a doubt."}, "known_errors": ["This sort of step missed our check against measurements. Against 4 measured apparent activation energies, of silanes with silica's OH and of water with Al–CH₃, with zero-point terms added, r²SCAN+rVV10 was off by 0.27 eV on average (31% of their mean size), and too low in 2. On the same structures the error was 0.26 eV (30%) in HSE06-D3(BJ), 0.28 eV (33%) in rev-vdW-DF2, 0.48 eV (56%) in RPBE. Of 5 differences over 0.3 eV between those cases, r²SCAN+rVV10 had the right sign in 3, and was off by 0.45 eV (55%) on average. One reference was measured in supercritical CO₂, and one is our slope through two measured rates. No barrier of a metal precursor, or on a nitride, was checked. As a rough test of energies, one molecule's ligand exchanges in r²SCAN+rVV10 released this share of a whole cycle's measured heat, which includes the film's condensation: 72% for Al₂O₃.", "In 97 random steps of this kind, searched with one potential, a second search with twice the tries found a path more than 0.1 eV lower, or one with no barrier, in 16, where barriers averaged 0.9 eV. Three slower ones hadn't ended, and neither search can find a mechanism that wasn't among its routes.", "On our structures, mostly of non-metals, VASP's single points repeated 133 of r²SCAN+rVV10's barriers to 0.008 eV on average (1% of their mean size), and 159 reaction energies to 0.012 eV (1%). A finer k-mesh moved such values by under 0.01 eV on average (under 1%), and by 0.17 eV at most.", "Energies are electronic ones, extrapolated to no smearing, with no zero-point, thermal or entropy terms and no spin–orbit coupling. They hold for this slab and coverage, and the slab's size wasn't varied for this case."], "doubts": ["Some of these results are doubtful; see the notes after them."], "reacting_bonds": {"site_and_mechanism": "at an NH₂ bonded to one Si, with that group's own hydrogen, from a start that also touches an NH₂ bonded to one Si", "bonds_to_form": ["Zr160–N143"], "bonds_to_break": ["N143–H147", "Zr160–Cl161"], "pairs_that_the_search_drew_together": ["Zr160–N134", "H147–Cl161"]}, "outcome": "Two saddles were found on the path. The path's largest rise is from the adsorbed complex to the products apart.", "values": [{"quantity": "barrier", "definition": "The energy of saddle 2 less that of the adsorbed complex. It's the path's largest rise from a minimum to a later saddle. The path itself starts 0.52 eV above the latter, and no barrier between those two was calculated. In CCSD(T) on a cluster, another of the path's saddles or minima gives a larger value, which is the one given.", "eV": {"r²SCAN+rVV10": 1.09, "CCSD(T) on a cluster": 0.95, "HSE06-D3(BJ)": 1.16, "rev-vdW-DF2": 1.12, "RPBE": 1.35, "ωB97M-V": 0.94}, "agreement": "The slab's 4 methods with dispersion span 0.22 eV, or 20% of r²SCAN+rVV10's value.", "zero_point_term_to_add_eV": {"r²SCAN+rVV10": -0.13}}, {"quantity": "saddle's energy from the gas", "definition": "The energy of saddle 2 less that of the reactants apart. It's negative where the saddle lies below the gas's level. In CCSD(T) on a cluster, another of the path's saddles or minima gives a larger value, which is the one given.", "eV": {"r²SCAN+rVV10": -0.45, "CCSD(T) on a cluster": -0.59, "HSE06-D3(BJ)": -0.65, "rev-vdW-DF2": -0.22, "RPBE": 1.11, "ωB97M-V": -0.63}, "agreement": "The slab's 4 methods with dispersion agree on the sign, and span 0.43 eV, or 96% of r²SCAN+rVV10's value. RPBE, without dispersion, has the opposite sign to r²SCAN+rVV10.", "zero_point_term_to_add_eV": {"r²SCAN+rVV10": -0.08}}, {"quantity": "reverse barrier, out of an earlier well", "definition": "The energy of saddle 1 less that of intermediate 1. It's the largest such rise on the way back from the path's end. Intermediate 1 comes before the step's own change is complete, and from the path's end back to it the largest rise is only 0.21 eV in r²SCAN+rVV10.", "eV": {"r²SCAN+rVV10": 0.65, "CCSD(T) on a cluster": 0.69, "HSE06-D3(BJ)": 0.69, "rev-vdW-DF2": 0.64, "RPBE": 0.55, "ωB97M-V": 0.67}, "agreement": "The slab's 4 methods with dispersion span 0.05 eV, or 8% of r²SCAN+rVV10's value.", "zero_point_term_to_add_eV": {"r²SCAN+rVV10": 0.0}}, {"quantity": "largest rise", "definition": "Each method's own largest rise from one state to a later one, between the reactants and the products, among the states that it calculated. In r²SCAN+rVV10 it's from the adsorbed complex to the products apart.", "eV": {"r²SCAN+rVV10": 1.32, "CCSD(T) on a cluster": 1.11, "HSE06-D3(BJ)": 1.39, "rev-vdW-DF2": 1.29, "RPBE": 1.35, "ωB97M-V": 1.16}, "agreement": "The slab's 4 methods with dispersion span 0.23 eV, or 17% of r²SCAN+rVV10's value.", "zero_point_term_to_add_eV": {"r²SCAN+rVV10": -0.17}}, {"quantity": "adsorption energy", "definition": "The energy of the adsorbed complex less that of the reactants apart. It's negative where the gas binds. The value includes a change of the surface's own, in which N134–H137 parted. Only places near the reacting sites were searched.", "eV": {"r²SCAN+rVV10": -1.54, "CCSD(T) on a cluster": -1.54, "HSE06-D3(BJ)": -1.81, "rev-vdW-DF2": -1.35, "RPBE": -0.24, "ωB97M-V": -1.58}, "agreement": "The slab's 4 methods with dispersion agree on the sign, and span 0.46 eV, or 30% of r²SCAN+rVV10's value. RPBE, without dispersion, has the same sign as r²SCAN+rVV10.", "zero_point_term_to_add_eV": {"r²SCAN+rVV10": 0.05}}, {"quantity": "reaction energy", "definition": "The energy of the products apart less that of the reactants apart. It's negative where the step releases energy. The surface after was relaxed from this path's end, and may not be in its lowest form.", "eV": {"r²SCAN+rVV10": -0.22, "CCSD(T) on a cluster": -0.43, "HSE06-D3(BJ)": -0.42, "rev-vdW-DF2": -0.06, "RPBE": 0.83, "ωB97M-V": -0.42}, "agreement": "The slab's 4 methods with dispersion agree on the sign, and span 0.36 eV, or 164% of r²SCAN+rVV10's value. RPBE, without dispersion, has the opposite sign to r²SCAN+rVV10.", "zero_point_term_to_add_eV": {"r²SCAN+rVV10": -0.12}}, {"quantity": "reaction energy to the lowest product found", "definition": "The same equation's energy, to the lowest product of a separate search over sites and conformers, which a learned potential proposed and DFT relaxed. No path to that product was calculated. This case's series take this value. Its route or site, before it relaxed: at an NH bonded to two Si, with that group's own hydrogen. In it N97 is bonded to Si86, Si70 and Zr160; Zr160 is bonded to N97, N144, Cl163, N134, Cl161, N152, Cl164 and Si86.", "eV": {"r²SCAN+rVV10": -0.76, "HSE06-D3(BJ)": -1.06, "rev-vdW-DF2": -0.56, "RPBE": 0.57, "ωB97M-V": -0.97}, "agreement": "The slab's 4 methods with dispersion agree on the sign, and span 0.50 eV, or 66% of r²SCAN+rVV10's value. RPBE, without dispersion, has the opposite sign to r²SCAN+rVV10."}, {"quantity": "reaction energy before anything leaves", "definition": "The energy of the path's end less that of the reactants apart.", "eV": {"r²SCAN+rVV10": -0.66, "CCSD(T) on a cluster": -0.83, "HSE06-D3(BJ)": -0.87, "rev-vdW-DF2": -0.44, "RPBE": 0.87, "ωB97M-V": -0.81}, "agreement": "The slab's 4 methods with dispersion agree on the sign, and span 0.43 eV, or 65% of r²SCAN+rVV10's value. RPBE, without dispersion, has the opposite sign to r²SCAN+rVV10.", "zero_point_term_to_add_eV": {"r²SCAN+rVV10": -0.07}}, {"quantity": "desorption energy of what leaves", "definition": "The energy of the products apart less that of the path's end. It includes the surface's relaxation afterwards, and no barrier to it was searched for.", "eV": {"r²SCAN+rVV10": 0.45, "CCSD(T) on a cluster": 0.39, "HSE06-D3(BJ)": 0.45, "rev-vdW-DF2": 0.39, "RPBE": -0.04, "ωB97M-V": 0.4}, "agreement": "The slab's 4 methods with dispersion agree on the sign, and span 0.06 eV, or 13% of r²SCAN+rVV10's value. RPBE, without dispersion, has the opposite sign to r²SCAN+rVV10.", "zero_point_term_to_add_eV": {"r²SCAN+rVV10": -0.05}}], "rate_constants": {"about": "log₁₀ of rates in s⁻¹ over one saddle at one site, by harmonic transition-state theory. Each takes its method's energies, and r²SCAN+rVV10's quantum vibrations of the atoms that the zero-point terms cover, with those under 50 cm⁻¹ raised to that. The spread is that of the methods with dispersion. It isn't the whole error, since tunnelling, other paths, anharmonic motion and the other atoms' entropy are left out. None is given where a barrier is too low for the theory, or from a molecule that the method binds by under 3kT. They haven't been checked against measurements, and aren't rates of growth or etching.", "tables": [{"of": "From the gas over saddle 2. It's for a free site and an ideal gas at 1 Torr, and holds while adsorbed molecules mostly desorb again. None is given where they would mostly fill the site. In CCSD(T) on a cluster another saddle or minimum gives a larger rise, so there the step is probably slower. The products lie above this saddle, so the whole step can be far slower.", "rates": [{"celsius": 300, "log10_per_second": {"r²SCAN+rVV10": null, "CCSD(T) on a cluster": null, "HSE06-D3(BJ)": null, "rev-vdW-DF2": 2.7, "RPBE": -9.0, "ωB97M-V": null}}, {"celsius": 400, "log10_per_second": {"r²SCAN+rVV10": 4.1, "CCSD(T) on a cluster": null, "HSE06-D3(BJ)": null, "rev-vdW-DF2": 2.4, "RPBE": -7.5, "ωB97M-V": null}}]}, {"of": "From the adsorbed complex over saddle 2. The molecule can desorb instead, so this doesn't rank gases by how readily they react. In CCSD(T) on a cluster another saddle or minimum gives a larger rise, so there the step is probably slower. The products lie above this saddle, so the whole step can be far slower.", "rates": [{"celsius": 100, "log10_per_second": {"r²SCAN+rVV10": -0.3, "CCSD(T) on a cluster": 2.2, "HSE06-D3(BJ)": -1.3, "rev-vdW-DF2": -0.8, "RPBE": -3.8, "ωB97M-V": 1.6}, "spread_in_decades": 3.5}, {"celsius": 200, "log10_per_second": {"r²SCAN+rVV10": 2.5, "CCSD(T) on a cluster": 4.5, "HSE06-D3(BJ)": 1.8, "rev-vdW-DF2": 2.1, "RPBE": -0.2, "ωB97M-V": 4.0}, "spread_in_decades": 2.7}, {"celsius": 300, "log10_per_second": {"r²SCAN+rVV10": 4.4, "CCSD(T) on a cluster": 6.1, "HSE06-D3(BJ)": 3.8, "rev-vdW-DF2": 4.1, "RPBE": 2.1, "ωB97M-V": 5.7}, "spread_in_decades": 2.3}, {"celsius": 400, "log10_per_second": {"r²SCAN+rVV10": 5.7, "CCSD(T) on a cluster": 7.2, "HSE06-D3(BJ)": 5.2, "rev-vdW-DF2": 5.5, "RPBE": 3.8, "ωB97M-V": 6.8}, "spread_in_decades": 2.0}]}, {"of": "Backwards from intermediate 1 over saddle 1.", "rates": [{"celsius": 100, "log10_per_second": {"r²SCAN+rVV10": 3.5, "CCSD(T) on a cluster": 3.0, "HSE06-D3(BJ)": 3.0, "rev-vdW-DF2": 3.7, "RPBE": 5.0, "ωB97M-V": 3.3}, "spread_in_decades": 0.7}, {"celsius": 200, "log10_per_second": {"r²SCAN+rVV10": 5.4, "CCSD(T) on a cluster": 5.0, "HSE06-D3(BJ)": 5.0, "rev-vdW-DF2": 5.6, "RPBE": null, "ωB97M-V": 5.2}, "spread_in_decades": 0.6}, {"celsius": 300, "log10_per_second": {"r²SCAN+rVV10": 6.6, "CCSD(T) on a cluster": 6.3, "HSE06-D3(BJ)": 6.3, "rev-vdW-DF2": 6.7, "RPBE": null, "ωB97M-V": 6.5}, "spread_in_decades": 0.4}, {"celsius": 400, "log10_per_second": {"r²SCAN+rVV10": 7.5, "CCSD(T) on a cluster": 7.2, "HSE06-D3(BJ)": 7.2, "rev-vdW-DF2": 7.6, "RPBE": null, "ωB97M-V": 7.3}, "spread_in_decades": 0.4}]}]}, "states": {"about": "All of these are r²SCAN+rVV10's, unless a key names another method. An atom's number is its place in the cell, and a bonded neighbour is any atom within about 1.3 times the sum of the covalent radii, which at a saddle can be a mere contact. Energies count from the surface before the step, with any arriving gas far away. An imaginary wavenumber is from DFT's curvature along a direction that the optimiser's model gave, so its size is a lower limit. Stiff vibrations are the harmonic ones above 1300 cm⁻¹, of the atoms around the reacting bonds alone. A slab's gap and edges are those of the whole thin slab at its k-points, surface states and underside included, so they aren't the material's own. Where a molecule has no bound empty level, its LUMO is a state of its box. The dipole is the whole cell's, and is positive where its positive end is on top.", "in_order": [{"state": "the surface before the step", "is": "a minimum", "lengths_Å": {"N143–H147": 1.01}, "stiff_vibrations_per_cm": [1533, 1538, 3524, 3525, 3624, 3625], "bonded_neighbours_Å": {"N134": "H140 1.01, H137 1.01, Si86 1.73", "N143": "H149 1.01, H147 1.01, Si89 1.73", "H147": "N143 1.01"}, "bader_charges_e": {"N134": -1.57, "N143": -1.57, "H147": 0.36}, "gap_eV": {"r²SCAN+rVV10": 3.73, "HSE06-D3(BJ)": 4.21}, "band_edges_from_the_vacuum_eV": {"r²SCAN+rVV10": {"highest_filled": -4.25, "lowest_empty": -0.52}, "HSE06-D3(BJ)": {"highest_filled": -4.84, "lowest_empty": -0.63}}, "dipole_e_Å": 0.76}, {"state": "the arriving gas", "is": "a molecule of ZrCl₄", "lengths_Å": {"Zr160–Cl161": 2.32}, "bonded_neighbours_Å": {"Zr160": "Cl161 2.32, Cl162 2.32, Cl164 2.32, Cl163 2.32", "Cl161": "Zr160 2.32"}, "bader_charges_e": {"Zr160": 2.35, "Cl161": -0.59}, "homo_lumo_gap_eV": {"r²SCAN+rVV10": 5.3, "HSE06-D3(BJ)": 6.2}}, {"state": "the adsorbed complex", "is": "a minimum off the path, the lowest that was found with the gas whole, which may lie at another site", "energy_eV": -1.54, "lengths_Å": {"Zr160–Cl161": 2.54, "Zr160–N134": 2.0, "Zr160–H140": 2.49}, "stiff_vibrations_per_cm": [1366, 1575, 1644, 3055, 3091, 3187, 3485], "bonded_neighbours_Å": {"N134": "H140 1.03, Si86 1.72, Zr160 2.00", "H140": "N134 1.03", "Zr160": "N134 2.00, Cl163 2.42, Cl162 2.43, Cl164 2.44, Cl161 2.54", "Cl161": "Zr160 2.54"}, "bader_charges_e": {"N134": -1.77, "H140": 0.43, "Zr160": 2.43, "Cl161": -0.72, "sum over the atoms from the gas": -0.35}, "gap_eV": {"r²SCAN+rVV10": 3.37, "HSE06-D3(BJ)": 4.3}, "dipole_e_Å": -0.81, "other_bonds_since_the_reactants": "H137–N143 formed, and N134–H137 parted"}, {"state": "the path's start", "is": "a minimum", "energy_eV": -1.02, "lengths_Å": {"Zr160–N143": 2.62, "N143–H147": 1.01, "Zr160–Cl161": 2.52, "Zr160–N134": 2.61, "H147–Cl161": 2.45}, "other_bonds_since_the_reactants": "N152–Zr160 formed"}, {"state": "saddle 1", "is": "a saddle", "energy_eV": -0.6, "lengths_Å": {"Zr160–N143": 2.45, "N143–H147": 1.04, "Zr160–Cl161": 3.37, "Zr160–N134": 2.49, "H147–Cl161": 1.93}, "angles_deg": {"H147–N143–Zr160": 95, "Cl161–Zr160–N143": 57}, "imaginary_wavenumber_per_cm": 82, "stiff_vibrations_per_cm": [1552, 1569, 2961, 3492, 3547, 3572], "bonded_neighbours_Å": {"N134": "H137 1.01, H140 1.01, Si86 1.76, Zr160 2.49", "N143": "H149 1.01, H147 1.04, Si89 1.73, Zr160 2.45", "H147": "N143 1.04", "Zr160": "Cl164 2.36, Cl163 2.42, Cl162 2.53, N143 2.45, N134 2.49, N152 2.54, N95 2.61", "Cl161": "none"}, "bader_charges_e": {"N134": -1.56, "N143": -1.65, "H147": 0.47, "Zr160": 2.45, "Cl161": -0.75}, "gap_eV": {"r²SCAN+rVV10": 2.68, "HSE06-D3(BJ)": 3.65}, "dipole_e_Å": -1.01, "other_bonds_since_the_reactants": "N95–Zr160 and N152–Zr160 formed"}, {"state": "intermediate 1", "is": "a minimum", "energy_eV": -1.25, "lengths_Å": {"Zr160–N143": 2.42, "N143–H147": 1.05, "Zr160–Cl161": 4.49, "Zr160–N134": 2.45, "H147–Cl161": 2.01}, "stiff_vibrations_per_cm": [1565, 1576, 2919, 3493, 3524, 3568], "bonded_neighbours_Å": {"N134": "H137 1.01, H140 1.02, Si86 1.75, Zr160 2.45", "N143": "H149 1.02, H147 1.05, Si89 1.75, Zr160 2.42", "H147": "N143 1.05", "Zr160": "Cl164 2.37, Cl163 2.41, Cl162 2.46, N143 2.42, N134 2.45, N95 2.46, N152 2.52", "Cl161": "none"}, "bader_charges_e": {"N134": -1.57, "N143": -1.64, "H147": 0.47, "Zr160": 2.46, "Cl161": -0.76}, "gap_eV": {"r²SCAN+rVV10": 2.59, "HSE06-D3(BJ)": 3.56}, "dipole_e_Å": -0.97, "other_bonds_since_the_reactants": "N95–Zr160 and N152–Zr160 formed"}, {"state": "saddle 2", "is": "a saddle", "energy_eV": -0.45, "lengths_Å": {"Zr160–N143": 2.19, "N143–H147": 2.09, "Zr160–Cl161": 4.46, "Zr160–N134": 2.48, "H147–Cl161": 1.3}, "angles_deg": {"H147–N143–Zr160": 97, "Cl161–Zr160–N143": 45}, "imaginary_wavenumber_per_cm": 195, "stiff_vibrations_per_cm": [1563, 2622, 3499, 3528, 3573], "bonded_neighbours_Å": {"N134": "H140 1.01, H137 1.01, Si86 1.75, Zr160 2.48", "N143": "H149 1.01, Si89 1.70, Zr160 2.19", "H147": "Cl161 1.30", "Zr160": "N143 2.19, N95 2.45, N134 2.48, N152 2.57, Cl164 2.40, Cl163 2.42, Cl162 2.56", "Cl161": "H147 1.30"}, "bader_charges_e": {"N134": -1.57, "N143": -1.77, "H147": 0.35, "Zr160": 2.46, "Cl161": -0.38}, "gap_eV": {"r²SCAN+rVV10": 2.99, "HSE06-D3(BJ)": 3.96}, "dipole_e_Å": -0.89, "other_bonds_since_the_reactants": "N95–Zr160 and N152–Zr160 formed"}, {"state": "the path's end", "is": "a minimum", "energy_eV": -0.66, "lengths_Å": {"Zr160–N143": 2.13, "N143–H147": 3.02, "Zr160–Cl161": 4.49, "Zr160–N134": 2.47, "H147–Cl161": 1.33}, "stiff_vibrations_per_cm": [1559, 2345, 3502, 3564, 3576], "bonded_neighbours_Å": {"N134": "H137 1.01, H140 1.01, Si86 1.76, Zr160 2.47", "N143": "H149 1.01, Si89 1.69, Zr160 2.13", "H147": "Cl161 1.33", "Zr160": "N143 2.13, N95 2.44, N134 2.47, N152 2.55, Cl163 2.42, Cl164 2.47, Cl162 2.58", "Cl161": "H147 1.33"}, "bader_charges_e": {"N134": -1.56, "N143": -1.77, "H147": 0.37, "Zr160": 2.46, "Cl161": -0.43}, "gap_eV": {"r²SCAN+rVV10": 2.98, "HSE06-D3(BJ)": 3.95}, "dipole_e_Å": -0.85, "other_bonds_since_the_reactants": "N95–Zr160 and N152–Zr160 formed"}, {"state": "the surface after the step", "is": "a minimum", "lengths_Å": {"Zr160–N143": 2.14, "Zr160–N134": 2.54}, "stiff_vibrations_per_cm": [1562, 3507, 3577, 3585], "bonded_neighbours_Å": {"N134": "H140 1.01, H137 1.01, Si86 1.75, Zr160 2.54", "N143": "H149 1.01, Si89 1.69, Zr160 2.14", "Zr160": "N143 2.14, N95 2.47, N134 2.54, N152 2.54, Cl164 2.41, Cl163 2.42, Cl162 2.59"}, "bader_charges_e": {"N134": -1.57, "N143": -1.77, "Zr160": 2.46}, "gap_eV": {"r²SCAN+rVV10": 3.17, "HSE06-D3(BJ)": 4.14}, "band_edges_from_the_vacuum_eV": {"r²SCAN+rVV10": {"highest_filled": -6.15, "lowest_empty": -2.98}, "HSE06-D3(BJ)": {"highest_filled": -6.77, "lowest_empty": -2.63}}, "dipole_e_Å": -0.82, "other_bonds_since_the_reactants": "N95–Zr160 and N152–Zr160 formed"}, {"state": "the leaving gas", "is": "a molecule of HCl", "lengths_Å": {"H147–Cl161": 1.28}, "stiff_vibrations_per_cm": [2972], "bonded_neighbours_Å": {"H147": "Cl161 1.28", "Cl161": "H147 1.28"}, "bader_charges_e": {"H147": 0.29, "Cl161": -0.29}, "homo_lumo_gap_eV": {"r²SCAN+rVV10": 7.77, "HSE06-D3(BJ)": 8.29}}]}, "structures": {"about": "Positions in Å of the reacting groups and the atoms that hold them, with the vacuum along +z. The slab is periodic in its plane, so two bonded atoms may be printed a cell apart. The minima and saddles are r²SCAN+rVV10's.", "the path's start": "Si86 1.54 9.82 12.96; Si89 3.89 11.62 12.96; N95 2.19 11.40 12.97; N134 2.01 9.27 14.56; H137 1.37 8.61 14.99; H140 2.94 8.88 14.65; N143 4.13 12.30 14.56; H147 4.00 13.30 14.65; H149 5.03 12.08 14.99; N152 0.45 12.63 14.56; Zr160 2.19 11.40 16.07; Cl161 2.41 13.88 16.43; Cl162 -0.06 10.34 16.42; Cl163 4.24 9.97 16.43; Cl164 2.19 11.39 18.43", "saddle 1": "Si86 1.56 9.80 12.97; Si89 3.93 11.58 12.98; N95 2.19 11.41 13.16; N134 2.17 9.18 14.50; H137 1.61 8.50 14.98; H140 3.12 8.83 14.43; N143 4.28 12.07 14.60; H147 4.19 13.07 14.88; H149 5.16 11.75 14.98; N152 0.54 12.82 14.65; Zr160 2.26 11.33 15.76; Cl161 3.38 14.50 15.90; Cl162 0.06 10.17 16.20; Cl163 3.94 9.99 16.89; Cl164 1.71 12.38 17.80", "saddle 2": "Si86 1.54 9.76 12.95; Si89 3.92 11.63 13.03; N95 2.16 11.38 13.15; N134 2.13 9.14 14.48; H137 1.52 8.51 14.99; H140 3.05 8.72 14.46; N143 4.03 12.27 14.61; H147 4.12 13.99 15.79; H149 4.94 12.30 15.06; N152 0.46 12.78 14.56; Zr160 2.31 11.35 15.60; Cl161 4.77 15.00 16.30; Cl162 0.10 10.30 16.34; Cl163 3.86 10.05 16.92; Cl164 2.10 13.07 17.26", "the path's end": "Si86 1.54 9.77 12.96; Si89 3.92 11.63 13.03; N95 2.16 11.38 13.14; N134 2.13 9.16 14.49; H137 1.52 8.55 15.02; H140 3.05 8.73 14.47; N143 3.99 12.27 14.59; H147 3.72 14.36 16.75; H149 4.84 12.58 15.05; N152 0.48 12.80 14.57; Zr160 2.33 11.38 15.57; Cl161 4.69 15.13 16.27; Cl162 0.10 10.35 16.36; Cl163 3.82 10.09 16.98; Cl164 2.16 13.18 17.26"}, "notes_on_the_results": {"doubts": ["The path's start lies 0.52 eV above the adsorbed complex. No path up to it was converged, so a higher saddle may lie there. Or a much easier way may start from that complex.", "By the adsorbed complex, N134–H137 parted too. The equation doesn't show that, and the energies include it.", "This path's product lies 0.5 eV above the lowest that was found in r²SCAN+rVV10, so the rise to it is this path's alone, and the step's may be far lower."]}, "run_times": ["search for the step's paths with the learned potential PET-MAD and D3(BJ) (164 atoms): 11,873 s on 16 vCPUs (AMD EPYC).", "first guesses at the step's saddles with the learned potential PET-MAD and D3(BJ) (164 atoms): 674 s on 16 vCPUs (AMD EPYC).", "searches for saddles and their ends with a learned potential, and not DFT, 3 runs (164 atoms): 30 to 555 s each on one shared H100.", "turning groups about their bonds, with no energies: 5 s on 4 vCPUs (AMD EPYC).", "relaxations with a learned potential, and not DFT, 2 runs (162 to 164 atoms): 35 to 39 s each on one shared H100.", "checks of the proposed structures with the learned potential PET-MAD and D3(BJ), 2 runs (164 atoms): 49 to 367 s each on 8 vCPUs (AMD EPYC, Intel Xeon).", "r²SCAN+rVV10 relaxation in our DFT code, with the learned potential PET-MAD choosing the steps, 9 runs (159 to 164 atoms): 33 to 146 s each on 16 vCPUs (AMD EPYC, Intel Xeon).", "r²SCAN+rVV10 single point in our DFT code, with a search for lower electronic states, 14 runs (159 to 164 atoms): 46 to 127 s each on 16 vCPUs (AMD EPYC, Intel Xeon).", "r²SCAN+rVV10 relaxation of a molecule in our DFT code, with the learned potential PET-MAD choosing the steps, 2 runs (2 to 5 atoms): 15 to 17 s each on 8 vCPUs (AMD EPYC).", "r²SCAN+rVV10 single point of a molecule in our DFT code, with a search for lower electronic states, 2 runs (2 to 5 atoms): 22 to 24 s each on 8 vCPUs (AMD EPYC).", "r²SCAN+rVV10 search for saddles and their ends in our DFT code, with the learned potential PET-MAD choosing the steps, 3 runs (164 atoms): 554 to 1,962 s each on 16 vCPUs (AMD EPYC).", "search for the lowest product with the learned potential PET-MAD and D3(BJ) (164 atoms): 716 s on 16 vCPUs (AMD EPYC).", "rev-vdW-DF2 single point in our DFT code, with a search for lower electronic states, 3 runs (159 to 164 atoms): 39 to 45 s each on 16 vCPUs (AMD EPYC).", "RPBE single point in our DFT code, with a search for lower electronic states, 3 runs (159 to 164 atoms): 32 to 41 s each on 16 vCPUs (AMD EPYC, Intel Xeon).", "HSE06-D3(BJ) single point in our DFT code, with a search for lower electronic states (162 atoms): 16 s on one H100.", "ωB97M-V single point in our DFT code, with a search for lower electronic states, 3 runs (159 to 164 atoms): 23 to 31 s each on one H200.", "rev-vdW-DF2 single point of a molecule in our DFT code, with a search for lower electronic states, 2 runs (2 to 5 atoms): 13 to 25 s each on 8 vCPUs (AMD EPYC).", "RPBE single point of a molecule in our DFT code, with a search for lower electronic states, 2 runs (2 to 5 atoms): 8 to 14 s each on 8 vCPUs (AMD EPYC).", "HSE06-D3(BJ) single point of a molecule in our DFT code, with a search for lower electronic states, 2 runs (2 to 5 atoms): 16 to 25 s each on 8 vCPUs (AMD EPYC).", "ωB97M-V single point of a molecule in our DFT code, with a search for lower electronic states, 2 runs (2 to 5 atoms): 41 to 55 s each on 8 vCPUs (AMD EPYC).", "HSE06-D3(BJ) single point in our DFT code, with a search for lower electronic states, 2 runs (159 to 164 atoms): 13 s each on one H200.", "rev-vdW-DF2 single points on 5 structures in our DFT code, with a search for lower electronic states (164 atoms): 258 s on 16 vCPUs (AMD EPYC).", "RPBE single points on 5 structures in our DFT code, with a search for lower electronic states (164 atoms): 172 s on 16 vCPUs (Intel Xeon).", "HSE06-D3(BJ) single points on 5 structures in our DFT code, with a search for lower electronic states (164 atoms): 74 s on one H200.", "ωB97M-V single points on 5 structures in our DFT code, with a search for lower electronic states (164 atoms): 182 s on one H200.", "r²SCAN+rVV10 force constants by finite differences in our DFT code, 7 runs (159 to 164 atoms): 399 to 800 s each on 16 vCPUs (AMD EPYC).", "r²SCAN+rVV10 force constants by finite differences in our DFT code, 2 runs (2 to 5 atoms): 30 to 104 s each on 8 vCPUs (AMD EPYC).", "single points of a molecule or a capped cluster in HSE06-D3(BJ), ωB97M-V, r²SCAN+rVV10, in a triple-zeta basis, in our DFT code, 9 runs (2 to 24 atoms): 4 to 70 s each on 8 vCPUs (AMD EPYC).", "CCSD(T) of a molecule or a capped cluster in a triple-zeta basis, with MP2 in a quadruple-zeta one, in our DFT code, 2 runs (5 to 19 atoms): 31 to 59 s each on 16 vCPUs (AMD EPYC).", "CCSD(T) of a molecule or a capped cluster in a triple-zeta basis, with MP2 in a quadruple-zeta one, in our DFT code, 6 runs (22 to 24 atoms): 145 to 277 s each on 32 vCPUs (AMD EPYC).", "CCSD(T) of a molecule or a capped cluster in a triple-zeta basis, with MP2 in a quadruple-zeta one, in our DFT code (2 atoms): 5 s on 8 vCPUs (AMD EPYC)."]}